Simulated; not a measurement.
{"formula": "CdZnSe2", "space_group": "P3m1", "property": "Raman spectrum", "method": {"name": "harmonic modes at Γ, from force constants by displacements in r²SCAN+rVV10, and Born charges and Raman tensors by perturbation theory in r²SCAN, with Placzek's formula for a powder's areas at 532 nm and 300 K, off resonance", "program": "The DFT code, with our own scripts for the modes, their symmetries and their areas", "known_error": "In our tests on 40 insulators, half of 110 measured Raman lines were met within 1.4%, and nine in ten within 7%; the line of largest area was the one that is measured strongest in 8 of 10 crystals (whose spectra we took from memory), and no efficiency was set against a measured one."}, "notes": ["Strongest means of largest area. Widths aren't calculated, and a narrow line may stand taller.", "Only a few kinds of bond are examined in naming a mode's motion, so it may also stretch others.", "The remaining notes are on the crystal's structure and ground state.", "The gap in r²SCAN+rVV10 is typically 20 to 30% too narrow, by our tests."], "caution": "Some of these results are doubtful; see the notes after them.", "structure": {"cell": {"a": 4.13, "c": 6.857}, "sites": [["Cd", "1a", 0, 0, 0], ["Zn", "1b", "1/3", "2/3", 0.492], ["Se", "1a", 0, 0, 0.3836], ["Se", "1b", "1/3", "2/3", 0.8476]], "relaxed_in": "r²SCAN+rVV10", "starting_structure": "a calculated one from the Open Quantum Materials Database"}, "values": {"lines_allowed_by_symmetry": 6, "strongest_line_cm-1": 151, "strongest_line_percent_of_area": 64, "strongest_line_efficiency_1e-9_per_cm_per_sr": 180, "total_efficiency_1e-9_per_cm_per_sr": 280, "lines": [{"frequency_cm-1": 40, "symmetry": "E", "area_percent_of_strongest": null, "kinetic_energy_and_motion": "Se 42%, Cd 29%, Zn 29%"}, {"frequency_cm-1": 151, "symmetry": "A1", "area_percent_of_strongest": 100, "kinetic_energy_and_motion": "Cd 46%, Zn 31%, Se 23%"}, {"frequency_cm-1": 182, "symmetry": "E", "area_percent_of_strongest": 16, "kinetic_energy_and_motion": "Se 59%, Cd 34%; stretches Cd–Se"}, {"frequency_cm-1": 183, "symmetry": "E", "area_percent_of_strongest": 18, "kinetic_energy_and_motion": "Se 52%, Zn 45%; stretches Zn–Se"}, {"frequency_cm-1": 186, "symmetry": "A1", "area_percent_of_strongest": 11, "kinetic_energy_and_motion": "Se 67%, Cd 20%; stretches Cd–Se"}, {"frequency_cm-1": 213, "symmetry": "A1", "area_percent_of_strongest": 12, "kinetic_energy_and_motion": "Se 63%, Zn 37%; stretches Zn–Se"}], "optical_modes_by_where_symmetry_allows_them": {"Raman and infrared": "3A1 + 3E"}, "mean_electronic_permittivity": 6.4}, "ground_state": {"method": "r²SCAN+rVV10", "program": "dft", "energy_above_hull_meV_per_atom": 29, "magnetic_order": "none"}, "notes_on_the_results": {"notes": ["Its lines under 50 cm⁻¹ aren't counted among the strongest, in the shares or in the efficiencies. They lie close to the laser's own line, and their areas go nearly as the inverse square of an unsure frequency. As calculated, and in percent of the strongest line above 50 cm⁻¹, the area is 106 at 40 cm⁻¹.", "In the vibration at 151 cm⁻¹, with the largest move of an atom taken as 0.1 Å, the first-order changes of length include −0.03 to +0.04 Å for Zn–Se (2.44 to 2.50 Å long, and changing most at 2.50) and −0.07 to +0.07 Å for Cd–Se (2.60 to 2.63 Å long).", "For the three strongest lines above 50 cm⁻¹, the sites with at least 15% of the kinetic energy are: Cd (46%), Zn (31%) and Se2 (21%) in the A1 line at 151 cm⁻¹; Zn (45%) and Se1 (45%) in the E line at 183 cm⁻¹; Se2 (56%) and Cd (34%) in the E line at 182 cm⁻¹. An element's sites are numbered in the structure's order.", "With a least direct gap of only 1.22 eV in r²SCAN+rVV10, the Raman strengths are rough, and in our test a gap of 1.2 eV gave ZnO the wrong strongest line. They grow fast as a gap narrows, so any error in the gap shows in them, and a laser of 2.33 eV that is near the real gap, or above it, gives other strengths, by resonance.", "Polar modes are given at their transverse frequencies, with only the Raman area that is scattered within about 15 cm⁻¹ of those. Their longitudinal and oblique waves scatter at other frequencies, up to 240 cm⁻¹, and are left out of the lines, the total and the shares.", "A separate calculation of its harmonic spectrum, by frozen waves, found no imaginary mode at its own wavevectors.", "The remaining notes are on the crystal's structure and ground state.", "Another structure of this formula, one built by analogy in space group I-42d, lies 25 meV per atom below the crystal."]}, "run_times": {"this_property": ["r²SCAN+rVV10 finite-difference Γ-point phonons with their ground state (4 atoms, 288 k-points): 17 s on 16 vCPUs (AMD EPYC).", "r²SCAN DFPT permittivity and Born charges with their ground state (4 atoms, 288 k-points, 1,125-point k-mesh for the density and further k-points of its own for the field's response): 1.7 min on 4 vCPUs (AMD EPYC).", "r²SCAN DFPT Raman tensors and χ⁽²⁾ with their ground state (4 atoms, 144 k-points, 847-point k-mesh for the density and further k-points of its own for the field's response): 3.3 min on 16 vCPUs (AMD EPYC).", "Together these used 64 vCPU-minutes."]}}